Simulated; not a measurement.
{"formula": "LaHf2F11", "space_group": "Ibam", "property": "Bader charges", "method": {"name": "r²SCAN, with Bader's analysis of the density", "program": "our DFT code", "known_error": "In our tests on over 100 crystals, our DFT code's and VASP's mean charges of an element differed by 0.01 e in the median, and by about 0.3 e at most, in perchlorates, where our DFT code's match a calculation with all the electrons."}, "notes": ["A Bader charge is not an oxidation state: in a salt it's usually smaller, and in an alloy it also counts how the atoms share the space.", "Our own script averages the atoms' charges, and gives any maximum of the density on a bond between two like atoms of a non-metal or metalloid to those atoms.", "The values leave out spin–orbit coupling.", "The remaining notes are on the crystal's structure and ground state.", "The gap of a halide in r²SCAN is typically 25 to 35% too narrow, by our tests."], "structure": {"cell": {"a": 7.76, "b": 10.089, "c": 11.146}, "sites": [["La", "4a", 0, 0, 0.25], ["Hf", "8j", 0.1314, 0.3196, 0], ["F", "4d", 0.5, 0, 0], ["F", "8j", 0.1314, 0.7196, 0], ["F", "16k", 0.1022, 0.1879, 0.1351], ["F", "16k", 0.238, 0.0768, 0.3732]], "relaxed_in": "r²SCAN", "starting_structure": "a calculated one from the Materials Project"}, "values": {"mean_charges_e": {"La": 2.45, "Hf": 2.95, "F": -0.76}, "mean_basin_volumes_Å3": {"La": 17.7, "Hf": 9.6, "F": 15.0}}, "ground_state": {"method": "r²SCAN", "program": "our DFT code", "energy_above_hull_meV_per_atom": 8, "magnetic_order": "none"}, "notes_on_the_results": {"notes": ["The basins leave out 7% of the cell, where the density is under 0.001 electrons per bohr³."]}, "run_times": {"this_property": ["Our DFT code, r²SCAN single point with Bader charges (28 atoms, 96 k-points): 18 s on 16 vCPUs (AMD EPYC)."]}}